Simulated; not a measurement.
{"property": "adsorption energy", "adsorbate": "COS", "adsorbate_name": "carbonyl sulfide", "adsorbate_formula": "COS", "surface": "bare RuAl(110)", "series": ["Adsorption of COS on bare silicides and aluminides, changing the compound"], "definition": "The energy of the slab with one adsorbate, less those of the relaxed clean slab and the free adsorbate, so that a negative one means binding. It has no zero-point, thermal or spin–orbit term.", "method": "Plane-wave PAW DFT in our DFT code, with a dipole correction and Gaussian smearing of 0.2 eV, extrapolated to none. r²SCAN+rVV10 relaxed the slabs at a cutoff of 570 eV with a shifted 2×2 mesh, and their energies are single points with a Γ-centred 3×3 mesh. rev-vdW-DF2 and vdW-DF2 each relaxed the lowest structure and its references again, with no search of its own (so a looser form may be lower in it) and with the slab scaled to its own lattice, at 510 eV (570 for vdW-DF2). VASP 6.6.1 repeated the main single points at 600 eV, from two starts of the spins and with a free moment. Its slabs had real-space projectors, and each of their starts began with a rough run in RPBE. The free adsorbate is in a box, at Γ with 0.01 eV of smearing. Our DFT code's cutoffs are the middle of a smooth edge, and its single points have its search for lower electronic states. The slab's runs have no spin, though r²SCAN+rVV10 would lower the clean one's free energy at this smearing by 0.04 eV by making it magnetic, which is probably an artefact.", "slab": "The slab was cut from the bulk crystal, with 4 atomic layers. The lowest 2 are held at the bulk's places. Its cell has 32 Ru and 32 Al, and one adsorbate on one side, which is 1.00 per nm².", "search": "The learned potential PET-MAD with D3 and another learned potential proposed poses from 208 starts and 24 further moves. DFT took a few steps in 12 trials, and went on to relax 4. The search was for the whole molecule, and didn't look for its reactions, whose products may lie much lower. Starts were put in contact, so a barrier may lie between the gas and a structure here.", "known_errors": "Against 16 measured energies of NH₃ and small organic molecules on Cu, Ag, Au and Pt, r²SCAN+rVV10 failed our check. It missed them by 0.22 eV on average (31% of their mean), always binding too strongly, and changes between like cases by 0.22 eV (42%). The other methods' errors in the energies were 11% in rev-vdW-DF2, 34% in vdW-DF2 and 55% in RPBE (4 cases). Against the RPA on its own structures, on Cu, Ru, Mo and TiN, r²SCAN+rVV10 bound molecules more strongly by 0.42 eV on average (44%, in 38 cases), and atoms and radicals by 0.45 eV (12%, in 17). rev-vdW-DF2 did so by 21% and 13%. In 70 random cases, two searches that were at least as thorough as this one differed by over 0.05 eV in five (by up to 1.2 eV, or about 50%), and in a sixth only one of them found a minimum with the molecule whole. So a lower structure is missed in a few per cent or more. In 25 cases, 1.3 to 2 times the area moved the energy by 0.02 eV on average (1%), and 0.19 at most. On ten metallic faces two more held layers moved CO's and O's energies by 0.06 eV on average (2%), and by 0.13 at most.", "adsorption_energy_eV": {"r²SCAN+rVV10": -1.94, "rev-vdW-DF2": -1.77, "vdW-DF2": -0.79, "r²SCAN+rVV10 in VASP": -1.95}, "agreement": "The 3 functionals agree on the sign. They span 1.15 eV, or 59% of r²SCAN+rVV10's value.", "lower_product_from_another_start": {"about": "So in r²SCAN+rVV10 the whole adsorbate is at best metastable. The barrier to this wasn't calculated and may be high, and other products may lie lower.", "binding": "It is split into CO (bonded to the surface's Ru) and S (bonded to the surface's Al and Ru). Within the adsorbate 1 S–C bond opened.", "energy_from_the_same_zero_eV": {"r²SCAN+rVV10": -4.28, "rev-vdW-DF2": -3.95, "vdW-DF2": -3.13}}, "log10_of_the_desorption_rate_per_s": {"about": "Only an estimate, which takes the binding energy for the barrier. Its prefactor of 1e16 per second is assumed, and could be off by two or three powers of ten. Each 0.1 eV of error in the energy is about another, and r²SCAN+rVV10 mostly binds too strongly, so the true rate is probably higher, and may lie outside the range. A reaction may come first.", "150 °C": {"r²SCAN+rVV10": -7, "range_over_the_functionals": [-7, 7]}, "300 °C": {"r²SCAN+rVV10": -1, "range_over_the_functionals": [-1, 9]}}, "in_r²SCAN+rVV10": {"geometry": {"about": "A bond here is a distance within 0.4 Å of the sum of two covalent radii, or 0.3 Å with H.", "binding": "Its C is bonded to 2 Ru of the surface; its S is bonded to 1 Al and 1 Ru of the surface; its O is bonded to 1 Al of the surface.", "bonds_to_the_surface": {"adsorbate C (which had bonds to 1 O and 1 S) to surface Ru": {"ang": [1.98, 2.08], "bond_index_ICOBI": [0.74, 0.49]}, "adsorbate S (which had bonds to 1 C) to surface Ru": {"ang": [2.41], "bond_index_ICOBI": [0.37]}, "adsorbate O (which had bonds to 1 C) to surface Al": {"ang": [1.92], "bond_index_ICOBI": [0.39]}, "adsorbate S (which had bonds to 1 C) to surface Al": {"ang": [2.45], "bond_index_ICOBI": [0.54]}}, "height_of_its_lowest_C_over_the_outermost_Al_and_Ru_ang": 1.37, "its_most_changed_bonds_free_and_adsorbed_ang": {"S–C": [[1.557, 1.808]], "C–O": [[1.158, 1.309]]}, "angles_free_and_adsorbed_deg": {"at its bonded C": [[180.0], [124.2]]}, "largest_move_in_the_slab_but_for_H_ang": {"Al": 0.19}, "shortest_distance_to_its_periodic_images_ang": 7.75}, "parts_of_the_energy_eV": {"straining_the_slab": 0.26, "straining_the_adsorbate": 3.27, "joining_the_two_in_those_shapes": -5.47}, "rVV10's_term_within_the_whole_eV": -0.32, "bader_charges_e": {"net_on_the_adsorbate's_atoms": -1.43, "at_its_closest_bonds_before_and_after": {"adsorbate C (which had bonds to 1 O and 1 S)": [0.57, 0.3], "surface Ru": [-1.84, -1.24], "adsorbate O (which had bonds to 1 C)": [-1.13, -1.28], "adsorbate S (which had bonds to 1 C)": [0.56, -0.45]}}, "dipole_of_the_free_adsorbate_debye": 0.8, "work_function_clean_and_covered_eV": [4.82, 5.06], "d_band_centre_of_the_clean_site_from_the_fermi_level_eV": {"Ru": -0.92}, "vibrations": {"about": "Harmonic and unscaled. The slab is fixed but for atoms bonded to the adsorbate (unless 6.5 or more times as heavy as their partner), so some modes are partly the slab's. The zero-point change is with all of it fixed. The adsorbed list has only modes with over 12% of their kinetic energy on the adsorbate, so it may lack the Al–S stretching against the surface, in which mostly the slab's lighter atom moves. Modes against the surface are rough, and those under 100 cm⁻¹ aren't listed.", "free_per_cm": [2116, 891, 528, 527], "adsorbed_per_cm": [1194, 702, 509, 435, 380, 333, 273, 259, 235, 212, 174, 144, 128, 105], "change_of_zero_point_energy_on_adsorption_eV": -0.02}, "other_relaxed_structures": [{"binding": "Its C is bonded to 1 Al and 2 Ru of the surface; its O is bonded to 1 Al of the surface; its S is bonded to 1 Al of the surface.", "closest_bonds": ["adsorbate C (which had bonds to 1 O and 1 S) to surface Ru, 2.03 Å", "adsorbate C (which had bonds to 1 O and 1 S) to surface Ru, 2.03 Å"], "energy_from_the_same_zero_eV": -1.91}, {"binding": "Its C is bonded to 2 Ru of the surface; its O is bonded to 1 Ru of the surface.", "closest_bonds": ["adsorbate C (which had bonds to 1 O and 1 S) to surface Ru, 1.97 Å", "adsorbate O (which had bonds to 1 C) to surface Ru, 2.22 Å"], "energy_from_the_same_zero_eV": -1.77}], "structure": {"about": "In Å, from the slab's nearest atom, with z along the outward normal.", "cell_ang": [[11.907, 0.0, 0.0], [-5.954, 8.42, 0.0], [0.0, 0.0, 23.0]], "adsorbate": ["O -0.03 -0.72 1.78", "C -0.07 -1.92 1.25", "S 0.77 -3.36 1.95"], "nearest_atoms_of_the_slab": ["Al 0.00 0.00 0.00", "Ru -1.47 -2.28 -0.11", "Ru 1.49 -2.28 -0.08", "Al 0.02 -4.49 -0.09", "Al 3.00 -4.34 -0.15", "Al 0.03 -2.24 -2.22", "Al -2.96 -0.15 -0.16", "Al 2.99 -0.16 -0.16", "Ru -1.50 2.02 -0.13", "Ru 1.52 2.01 -0.14", "Ru 1.53 -6.53 -0.13"]}}, "as_the_other_functionals_relaxed_it": {"rev-vdW-DF2": {"lattice_longer_by_percent": 0.5, "bond_from_its_C_to_Ru_ang": 2.0}, "vdW-DF2": {"lattice_longer_by_percent": 2.7, "bond_from_its_C_to_Ru_ang": 2.03}}, "orbital_levels_from_the_vacuum_eV": {"about": "An empty level within 1.2 eV of the vacuum is left out.", "r²SCAN+rVV10": {"free_adsorbate": {"highest_filled": -7.72, "lowest_empty": -1.66}}}, "runs_below": "They are those on the slab with its adsorbate, and any that ran out of memory. The references' had like inputs, and are left out with their warnings. The first steps were stopped after six on purpose, which our DFT code can call a failure.", "run_times": ["relaxations with a learned potential, and not DFT (67 atoms): 15 s on one shared H100.", "search for poses with the learned potential PET-MAD-S 1.6.0 and D3 (67 atoms): 287 s on 16 vCPUs (AMD EPYC).", "r²SCAN+rVV10 first steps from several poses in our DFT code, 4 runs (67 atoms): 149 to 587 s each on 8 vCPUs (AMD EPYC, Intel Xeon).", "r²SCAN+rVV10 relaxation in our DFT code, 2 runs (67 atoms): 88 to 105 s each on 8 vCPUs (AMD EPYC, Intel Xeon).", "r²SCAN+rVV10 forces at displaced structures, for vibrations, in our DFT code (67 atoms): 984 s on 8 vCPUs (AMD EPYC).", "r²SCAN+rVV10 single point in our DFT code, 4 runs (67 atoms): 221 to 455 s each on 8 vCPUs (AMD EPYC, Intel Xeon).", "rev-vdW-DF2 relaxation in our DFT code, 2 runs (67 atoms): 98 to 187 s each on 8 vCPUs (Intel Xeon).", "rev-vdW-DF2 single point in our DFT code, 2 runs (67 atoms): 43 to 54 s each on 8 vCPUs (AMD EPYC).", "vdW-DF2 relaxation in our DFT code, 2 runs (67 atoms): 179 to 236 s each on 8 vCPUs (AMD EPYC, Intel Xeon).", "vdW-DF2 single point in our DFT code, 2 runs (67 atoms): 55 to 192 s each on 8 vCPUs (AMD EPYC, Intel Xeon)."]}